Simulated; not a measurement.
{"formula": "Sm3Os2O10", "space_group": "P-1", "property": "relaxed structure and formation energy", "method": {"name": "r²SCAN", "program": "our DFT code", "known_error": "On compounds of trivalent lanthanides with 4f in the core in our tests, it missed measured volumes by 1.5% and five formation enthalpies by 0.1 eV per atom on average. Its competing phases and elements may have used any of our builds. Put on one zero, their energies agreed within 0.13 meV per atom in nine of ten, but about one magnetic run in fifty ended in another state."}, "notes": ["A learned potential took the relaxation's first steps, and DFT finished it. No distortion of lower symmetry was looked for, except any that an order of spins or orbitals brings, so the crystal may be unstable against one.", "The values with spin–orbit coupling rest on a further run, with no atom moved and the spins started along c. All the others leave it out. In our tests on six compounds, our DFT code and VASP differed by 0.01 eV per atom on average in the coupling's effect on the formation energy. The coupling's change in the states at the Fermi level is from a coarse mesh of k-points, which in our tests left it up to 0.06 per eV per atom off.", "The hull is built from a list of measured and predicted phases of these elements, in the same method. Most of those were relaxed by a learned potential and then loosely by DFT, which in a few left the potential's cell as it was.", "A label such as Sm1 counts that element's sites, in the structure's order.", "The formation energy is relative to rhombohedral Sm, hcp Os and O₂ molecules.", "Sm is calculated as trivalent, with its 4f electrons held in the core, so their moment and levels are left out. Its PAW file is pslibrary's, regenerated with an added f projector that was set by agreement with VASP.", "Holding 4f in the core leaves false steps in formation energy from one lanthanide to the next. In our tests against measurement, and relative to La₂O₃, the sesquioxides in plain r²SCAN are bound too weakly by 0.4 eV for each Pr, 0.25 for Nd and 0.1 for Sm, and too strongly by up to 0.1 for Tb to Er and 0.2 for Tm. Gd's and Lu's, with 4f in the valence, are 0.15 and 0.2 too weak on that scale. The steps are smaller in alloys. The energy above the hull mostly cancels these steps. A frozen 4f shell overstates the lanthanides' contraction.", "Without a U, r²SCAN can turn an insulating oxide or halide with moments into a metal.", "Its values with spin–orbit coupling are our DFT code's without it, plus the changes that VASP finds in r²SCAN, since our DFT code can't add it with our PAW files that hold 4f electrons in the core.", "The magnetic orders were compared without spin–orbit coupling, which is strong on Os, and can change which is lowest.", "r²SCAN can give a metal moments that are too large, or that the real one lacks, and can choose the wrong order."], "caution": "Some of these results are doubtful; see the notes after them.", "values": {"formation_energy_eV_per_atom": -2.503, "energy_above_hull_meV_per_atom": 3, "band_gap_eV": 0.0, "states_at_fermi_level_per_eV_per_atom": 0.21, "unenhanced_sommerfeld_coefficient_mJ_per_K2_per_mol_of_atoms": 0.49, "density_g_per_cm3": 8.87, "volume_Å3_per_atom": 12.37, "magnetic_order_without_4f_moments": "antiferromagnetic", "kind_of_order_is_decided_in_this_method": false, "net_moment_without_4f_moments_μB_per_formula_unit": 0.0, "formation_energy_with_spin_orbit_eV_per_atom": -2.491, "band_gap_with_spin_orbit_eV": 0.0, "states_at_fermi_level_with_spin_orbit_per_eV_per_atom": 0.21, "dimensions_of_bonding": 3, "is_polar": false, "nearest_neighbours_Å": {"Os–O": 1.87, "Sm–O": 2.32}, "neighbours": {"Sm1": "8 O at 2.37 to 2.51 Å [SmO₈ cube]", "Sm2": "11 O (7 at 2.32 to 2.69 and 4 at 3.08 to 3.16 Å) [1 more O at 3.27 Å]", "Os": "6 O at 1.87 to 2.00 Å and 1 Os at 2.43 Å [OsO₆ octahedron, angles 81 to 105°]", "O1 and O3": "1 Os at 1.87 to 1.95 Å and 2 Sm at 2.32 to 2.50 Å", "O2 and O4": "1 Os at 1.93 to 1.94 Å and 3 Sm at 2.32 to 2.69 Å", "O5": "2 Os at 1.97 and 2.00 Å (75° apart) and 2 Sm at 2.51 and 3.09 Å"}, "shortest_distances_of_other_pairs_Å": {"Sm–Os": 3.33, "Sm–Sm": 3.71}, "lowest_mixture_of_other_formulas": [{"formula": "Sm2OsO6", "space_group": "P2_12_12_1", "share_of_atoms": 0.6, "formation_energy_eV_per_atom": -2.647, "structure_is_by_analogy": true}, {"formula": "SmOsO4", "space_group": "P2_1/c", "share_of_atoms": 0.4, "formation_energy_eV_per_atom": -2.296, "structure_is_from": "Alexandria"}], "energy_above_that_mixture_meV_per_atom": 3}, "structure": {"cell": {"a": 5.406, "b": 5.427, "c": 7.019, "alpha": 72.38, "beta": 71.71, "gamma": 89.49}, "sites": [["Sm", "1a", 0, 0, 0], ["Sm", "2i", 0.258, 0.7497, 0.5132], ["Os", "2i", 0.3636, 0.3677, 0.1746], ["O", "2i", 0.0837, 0.5748, 0.1914], ["O", "2i", 0.1063, 0.0699, 0.2841], ["O", "2i", 0.3116, 0.3454, 0.4668], ["O", "2i", 0.3801, 0.8691, 0.7733], ["O", "2i", 0.385, 0.3209, 0.9032]], "relaxed_in": "r²SCAN", "before_relaxation": {"source": "a guess, made by putting other elements into another crystal's structure, and relaxing or resizing it with learned potentials", "space_group": "C2/m", "cell": {"a": 7.68, "b": 7.72, "c": 6.909, "beta": 115.17}, "sites": [["Sm", "2a", 0, 0, 0], ["Sm", "4h", 0, 0.2518, 0.5], ["Os", "4i", 0.3711, 0, 0.8223], ["O", "4i", 0.0921, 0, 0.7141], ["O", "4i", 0.3361, 0, 0.5284], ["O", "4i", 0.3478, 0, 0.0946], ["O", "8j", 0.1417, 0.2531, 0.2192]]}}, "notes_on_the_results": {"notes": ["The states at the Fermi level are averaged over about 0.1 eV. Its bands overlap so little that this average may be what gives it most of them, so they and the Sommerfeld coefficient are only rough.", "The crystal's relaxation began in space group C2/m with 15 atoms in the primitive cell, and didn't keep that symmetry.", "Through its 8 O, Sm1 shares edges with 6 Sm and 2 Os, and corners with 2 Sm and 6 Os. Through its 11 O, Sm2 shares faces with 3 Sm and 3 Os, edges with 4 Sm and 1 Os, and corners with 5 Sm and 1 Os. Through its 6 O, Os shares faces with 3 Sm, edges with 2 Sm and 1 Os, and corners with 4 Sm.", "Another structure of this formula, one built by analogy with a form of La₃Os₂O₁₀, in space group C2/m, is level with the crystal, and has nearly the same volume.", "The magnetic order is undecided, since the lowest states are too close to rank with confidence.", "The pattern of the opposed spins is in doubt, since the order that was lowest in rougher runs seems to lack a change of structure by which the ground state gained.", "Against the structure on which the magnetic orders were first compared, the lowest one's relaxation strains the crystal by up to 2.4% and shifts atoms by up to 0.34 Å.", "It has no gap, as the valence and conduction bands overlap, by at least 0.08 eV.", "In VASP's r²SCAN it has no gap with spin–orbit coupling, as the valence and conduction bands overlap by at least 0.06 eV. Without it there is none, as they overlap by at least 0.08 eV. The two overlaps come from different k-points, so a change in them needn't all be the coupling's."]}, "run_times": {"relaxation_and_ground_state": ["The learned potential PET-OMat, first guess at the structure, which DFT may not use (15 atoms): 10 s on 4 vCPUs (AMD EPYC).", "Our DFT code, r²SCAN single point, 4 runs (15 atoms): from 14 s (96 k-points, light settings) to 60 s (96 k-points, spin-polarised, light settings) on 4 vCPUs (Intel Xeon), summing to 1.9 min.", "Our DFT code, r²SCAN single point, 17 runs (spin-polarised): from 9 s (15 atoms, 128 k-points, light settings) to 2.7 min (30 atoms, 288 k-points) on 16 vCPUs (Intel Xeon), summing to 13 min.", "Our DFT code, r²SCAN relaxation, 4 runs (spin-polarised): from 38 s (15 atoms, 243 k-points, 7 steps) to 2.2 min (30 atoms, 105 k-points, 8 steps) on 16 vCPUs (Intel Xeon), summing to 6.0 min.", "Our DFT code, r²SCAN single point with band energies, 2 runs (30 atoms, 288 k-points, spin-polarised): 3.7 min (bands at 45 k-points) and 5.2 min (bands at 364 k-points) on 16 vCPUs (Intel Xeon)."]}}